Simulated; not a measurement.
{"formula": "Ca2In8Al", "space_group": "P4/mmm", "property": "optical response and colour of a metal", "method": {"name": "r²SCAN", "program": "dft", "known_error": "In our tests on 21 metals, its reflectance near 633 nm missed the measured one by 4 percentage points in the median, but by 19 to 28 in copper, TiN and AuAl₂, and in an earlier test by 38 in VN."}, "notes": ["The spectrum is that of independent particles, without local fields or spin–orbit coupling. The free electrons' damping isn't calculated, but taken as 0.1 eV. The transitions between bands are smeared by 0.1 eV, and their lifetimes, which would smooth peaks and dips, are left out.", "A reflectance is a flat surface's at normal incidence, and the colour is that of its mirror reflection in daylight. They and ε are means over polarisations. The film is free-standing and has that mean ε, and the sunlight is AM1.5G. The sphere is far smaller than the wavelength, and a value for a range is a mean over photon energy.", "The lowest plasmon is taken as the first energy at which ε₁ rises through zero with an ε₂ under 2, or under 5 if that zero is sharp. The strongest peak of energy loss can lie far higher. Over 8 eV ε₁ often grazes zero, so the plasmon can be many eV wide, and another zero could have counted. Its energy hasn't been tested against measurement."], "structure": {"cell": {"a": 4.815, "c": 12.203}, "sites": [["Ca", "2g", 0, 0, 0.3118], ["In", "2e", 0, 0.5, 0.5], ["In", "2h", 0.5, 0.5, 0.3091], ["In", "4i", 0, 0.5, 0.13], ["Al", "1a", 0, 0, 0]], "relaxed_in": "r²SCAN", "starting_structure": "a calculated one from the Alexandria database"}, "values": {"unscreened_plasma_energy_of_free_electrons_eV": 5.94, "least_unscreened_plasma_energy_over_polarisations_eV": 5.58, "polarisation_of_plasmon_and_onset": "none, as they are those of the mean ε", "lowest_plasmon_eV": 11.45, "interband_onset_eV": null, "reflectance_percent": {"450 nm": 77, "550 nm": 77, "633 nm": 79, "650 nm": 80}, "permittivity_at_633_nm": {"ε1": -23, "ε2": 18}, "interband_ε2": {"0.5 eV": 161, "0.75 eV": 81, "1 eV": 50, "1.25 eV": 36, "1.5 eV": 30, "2 eV": 17, "3 eV": 7.2, "5 eV": 3.2}, "plasmonic_quality_−ε1/ε2_at_633_nm": 1.3, "colour_CIELAB": {"L*": 91, "a*": 1, "b*": 1, "C*": 1}, "sunlight_absorbed_by_an_opaque_piece_percent": 19, "daylight_through_a_10_nm_film_percent": 20, "width_of_hyperbolic_range_eV": 0.0, "absorption_of_a_small_sphere_in_water_um2_per_um3": {"400 to 700 nm": 11, "700 to 1350 nm": 2.1}, "mean_interband_ε2_from_800_to_2500_nm": 61}, "ground_state": {"method": "r²SCAN", "program": "dft", "energy_above_hull_meV_per_atom": 57, "magnetic_order": "none"}, "notes_on_the_results": {"notes": ["The free electrons' plasma energy is 5.94 eV (6.1 across c and 5.6 along c). With the transitions between bands, the lowest plasmon lies at 11.45 eV, where the mean ε₁ rises through zero and ε₂, with the free electrons' part, is 0.14.", "The mean ε₂ of the transitions between bands is already over 1 at 0.3 eV, the lowest energy that is looked at, so no onset is given. A clear window, in which it stays under 1 just above the plasmon, is looked for only where the plasmon lies under 5 eV.", "At 633 nm, depending on the polarisation, it reflects 78% across c and 81% along c, a contrast of 3 points.", "The absorption of a small sphere of it in water has no strong, clear peak between 0.5 and 5 eV, but rises to 119 μm² per μm³ by 5 eV. The sphere's plasmon needs ε₁ near −3.5 and a small ε₂."]}, "run_times": {"this_property": ["r²SCAN single point with independent-particle optics (11 atoms, 256 k-points, 128-point k-mesh for the optics, 154 bands, k·p interpolation between the k-points): 2.9 min on 4 vCPUs (AMD EPYC)."]}}